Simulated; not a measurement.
{"formula": "K3YBi2Te6", "space_group": "C2/m", "property": "refractive index and optical absorption", "method": {"name": "r²SCAN with spin–orbit coupling, by independent particles, with the shift that would give HSE06's gap without the coupling, and without excitons, local fields or phonons", "program": "dft", "known_error": "In our tests it missed 15 measured gaps of compounds of Tl, Pb or Bi by 0.4 eV on average, mostly too low, and eight refractive indices were 4% too high."}, "notes": ["Each transition is smeared by 0.1 eV, which limits how well an onset is placed.", "The remaining notes are on the crystal's structure and ground state.", "Without spin–orbit coupling, the gap in r²SCAN+rVV10 of a compound of Pb, Bi or Po can be far wider than the real one, as it is in PbTe and Bi₂Te₃.", "With spin–orbit coupling a gap in r²SCAN+rVV10 is usually too narrow, so it needn't be nearer the real one than the gap without."], "structure": {"cell": {"a": 7.833, "b": 13.566, "c": 8.531, "beta": 107.82}, "sites": [["K", "2a", 0, 0, 0], ["K", "4g", 0, 0.3307, 0], ["Y", "2d", 0, 0.5, 0.5], ["Bi", "4h", 0, 0.1663, 0.5], ["Te", "4i", 0.2422, 0, 0.7142], ["Te", "8j", 0.2356, 0.3353, 0.7131]], "relaxed_in": "r²SCAN+rVV10", "starting_structure": "a calculated one from the Alexandria database"}, "values": {"refractive_index_at_long_wavelengths": 3.17, "electronic_permittivity": 10.1, "refractive_index_at_589_nm": 3.35, "refractive_index_at_589_nm_by_polarisation": {"along a": 3.4, "along b": 3.47, "perpendicular to the ab plane": 3.38}, "birefringence_at_long_wavelengths": 0.471, "birefringence_at_589_nm": 0.095, "abbe_number": null, "onset_of_direct_absorption_at_1_per_μm_eV": 1.7, "onset_above_band_gap_eV": 0.18, "onset_of_direct_absorption_at_10_per_μm_eV": 1.72, "direct_absorption_at_589_nm_per_μm": 30, "efficiency_of_an_ideal_solar_cell_0.5_μm_thick_by_direct_absorption_percent": 25.1}, "ground_state": {"method": "r²SCAN+rVV10", "program": "dft", "energy_above_hull_meV_per_atom": 3, "magnetic_order": "none"}, "notes_on_the_results": {"notes": ["Every transition is moved up by 0.22 eV, which without the coupling would make the least direct gap 2.46 eV, as in HSE06. The coupling narrows r²SCAN's least direct gap by 0.76 eV, to 1.48 eV, which the shift makes 1.70 eV. It narrows r²SCAN's band gap by 0.76 eV, and the same change turns the 2.28 eV in HSE06 into 1.52 eV.", "Up to 9 eV, the mean ε₂, smoothed by 0.1 eV, has peaks of 12 at 2.0 eV, 11 at 4.1 eV and 5.7 at 6.0 eV.", "Light of 589 nm lies above the direct gap, so the index there is the real part of a complex one, which we haven't tested and which can change fast with the wavelength. The mean index doesn't rise from 656 nm to 486, where it is 4.38 and 3.25, so it has no Abbe number.", "Sunlight (AM1.5G) offers 28.4 mA/cm² above the band gap of 1.52 eV, of which a film 500 nm thick on a mirror, with no reflection at its front, absorbs 22.5 by direct transitions. With only the radiative loss of a perfect absorber with that gap, a film's efficiency would be 25.1%.", "Without the coupling, by the same functional and shift, absorption would reach 1 per μm at 2.46 eV, which is 0.18 eV above its band gap of 2.28 eV; the index at 589 nm would be 3.73; a film's efficiency would be 12.2%."]}, "run_times": {"this_property": ["r²SCAN single point, 2 runs (12 atoms): 10 s (3×3×3 k-mesh) and 21 s (100 k-points) on 4 vCPUs (Intel Xeon).", "r²SCAN single point with band energies, 2 runs (12 atoms, 3×3×3 k-mesh): 9 s (bands at 60 k-points) and 10 s (bands at 81 k-points) on 16 vCPUs (Intel Xeon).", "HSE06 single point with band energies (12 atoms, 3×3×3 k-mesh, bands at 8 k-points): 31 s on 16 vCPUs (Intel Xeon).", "r²SCAN+SOC single point with band energies (12 atoms, 3×3×3 k-mesh, with a search for the band edges over many further k-points): 14 s on 16 vCPUs (Intel Xeon).", "r²SCAN+SOC single point with independent-particle optics (12 atoms, 63 k-points, 504-point k-mesh for the optics, 322 bands): 8.2 min on 16 vCPUs (Intel Xeon).", "r²SCAN single point with independent-particle optics (12 atoms, 63 k-points, 504-point k-mesh for the optics, 161 bands): 62 s on 16 vCPUs (Intel Xeon).", "r²SCAN single point with independent-particle optics (12 atoms, 36 k-points, 161 bands, k·p interpolation between the k-points): 69 s on 4 vCPUs (AMD EPYC).", "Together these used 2.8 vCPU-hours."]}}